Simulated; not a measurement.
{"formula": "HgCl2", "space_group": "Pnma", "property": "electric field gradients and quadrupole couplings", "method": {"name": "r²SCAN+rVV10", "program": "dft", "known_error": "These runs use's own PAW data, which differ from the ground state's."}, "notes": ["The gradients are for atoms at rest. Vzz is the tensor's principal value of largest size. A coupling is the size of eQVzz/h, for the isotope's tabulated quadrupole moment Q (Stone, IAEA, INDC(NDS)-0833, 2021). A site's number counts its element's sites in the structure's order.", "Spin–orbit coupling is left out, which can move the gradients at and beside Hg. In our tests it moved some heavy elements' by next to nothing, and Bi's in Bi₂Se₃ by over half.", "We haven't compared a gradient at Hg with measurement, so the known error doesn't cover it.", "The remaining notes are on the crystal's structure and ground state.", "In a crystal of molecules, the gap in r²SCAN+rVV10 was typically 35 to 45% narrower than by G₀W₀ in our tests."], "structure": {"cell": {"a": 12.642, "b": 5.863, "c": 4.27}, "sites": [["Hg", "4c", 0.1249, 0.25, 0.0463], ["Cl", "4c", 0.2675, 0.25, 0.3831], ["Cl", "4c", 0.4833, 0.25, 0.7941]], "relaxed_in": "r²SCAN+rVV10", "starting_structure": "a measured one from the Crystallography Open Database"}, "values": {"sites": {"Hg": {"Vzz_1e21_V_per_m2": -58.2, "asymmetry": 0.01, "Vzz_axis": "towards a neighbouring Cl", "isotope": "201Hg", "quadrupole_coupling_size_MHz": 545, "highest_NQR_line_MHz": 272}, "Cl1": {"Vzz_1e21_V_per_m2": 22.9, "asymmetry": 0.01, "isotope": "35Cl", "quadrupole_coupling_size_MHz": 45.3, "highest_NQR_line_MHz": 22.6}, "Cl2": {"Vzz_1e21_V_per_m2": 23.1, "asymmetry": 0.04, "isotope": "35Cl", "quadrupole_coupling_size_MHz": 45.7, "highest_NQR_line_MHz": 22.9}}}, "ground_state": {"method": "r²SCAN+rVV10", "program": "dft", "energy_above_hull_meV_per_atom": 0, "magnetic_order": "none"}, "notes_on_the_results": {"notes": ["Among the atoms of Hg, Vzz lies along 2 different directions."]}, "run_times": {"this_property": ["r²SCAN+rVV10 single point with electric field gradients (12 atoms, 150 k-points): 25 s on 4 vCPUs (Intel Xeon)."]}}